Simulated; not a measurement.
{"formula": "Mn3Ni4Ga", "space_group": "I4/mmm", "property": "optical response and colour of a metal", "method": {"name": "r²SCAN", "program": "dft", "known_error": "In our tests on 21 metals, its reflectance near 633 nm missed the measured one by 4 percentage points in the median, but by 19 to 28 in copper, TiN and AuAl₂, and in an earlier test by 38 in VN."}, "notes": ["The spectrum is that of independent particles, without local fields or spin–orbit coupling. The free electrons' damping isn't calculated, but taken as 0.1 eV. The transitions between bands are smeared by 0.1 eV, and their lifetimes, which would smooth peaks and dips, are left out.", "A reflectance is a flat surface's at normal incidence, and the colour is that of its mirror reflection in daylight. They and ε are means over polarisations. The film is free-standing and has that mean ε, and the sunlight is AM1.5G. The sphere is far smaller than the wavelength, and a value for a range is a mean over photon energy. The dip is the lowest clear local minimum from 390 to 750 nm, and its place is only rough.", "These are the figures of the magnetic order that is given, and can change much with that order. The plasma energy and colour can be far off if the moments are false.", "The lowest plasmon is taken as the first energy at which ε₁ rises through zero with an ε₂ under 2, or under 5 if that zero is sharp. The strongest peak of energy loss can lie far higher. Over 8 eV ε₁ often grazes zero, so the plasmon can be many eV wide, and another zero could have counted. Its energy hasn't been tested against measurement.", "The remaining notes are on the crystal's structure and ground state.", "r²SCAN can give a metal moments that are too large, or that the real one lacks, and can choose the wrong order.", "r²SCAN's large moments on Mn made several metals' volumes over 5% too large in our tests."], "values": {"unscreened_plasma_energy_of_free_electrons_eV": 5.81, "least_unscreened_plasma_energy_over_polarisations_eV": 5.55, "polarisation_of_plasmon_and_onset": "along c", "lowest_plasmon_eV": 14.66, "interband_onset_eV": null, "reflectance_percent": {"450 nm": 42, "550 nm": 47, "633 nm": 49, "650 nm": 50}, "permittivity_at_633_nm": {"ε1": -0.26, "ε2": 15}, "dip_in_reflectance": {"wavelength_nm": 420, "reflectance_percent": 41}, "interband_ε2": {"0.5 eV": 34, "0.75 eV": 17, "1 eV": 13, "1.25 eV": 11, "1.5 eV": 13, "2 eV": 14, "3 eV": 11, "5 eV": 7.2}, "plasmonic_quality_−ε1/ε2_at_633_nm": 0.02, "colour_CIELAB": {"L*": 74, "a*": -1, "b*": 5, "C*": 6}, "sunlight_absorbed_by_an_opaque_piece_percent": 41, "daylight_through_a_10_nm_film_percent": 31, "width_of_hyperbolic_range_eV": 0.0, "absorption_of_a_small_sphere_in_water_um2_per_um3": {"400 to 700 nm": 18, "700 to 1350 nm": 7.5}, "mean_interband_ε2_from_800_to_2500_nm": 15}, "structure": {"cell": {"a": 3.991, "c": 12.273}, "sites": [["Mn", "2a", 0, 0, 0], ["Mn", "4e", 0, 0, 0.2511], ["Ni", "8g", 0, 0.5, 0.1246], ["Ga", "2b", 0, 0, 0.5]], "relaxed_in": "r²SCAN", "starting_structure": "a calculated one from the Alexandria database"}, "ground_state": {"method": "r²SCAN", "program": "dft", "energy_above_hull_meV_per_atom": 17, "magnetic_order": "ferromagnetic"}, "notes_on_the_results": {"notes": ["The free electrons' plasma energy is 5.81 eV (5.5 across c and 6.3 along c). The plasmon is given for light polarised along c, where the crystal conducts best. That polarisation's ε₁ first rises through zero at 2.07 eV, but with an ε₂ of 8.4 that is too damped to count as a plasmon. The lowest zero that is sharp, or has little loss, is the plasmon at 14.66 eV.", "Up to 8 eV, the mean ε₂ of the transitions between bands has local peaks of 15 at 1.8 eV, 15 at 3.8 eV and 5.3 at 7.3 eV. For light polarised along c, the ε₂ of the transitions between bands is already over 1 at 0.3 eV, the lowest energy that is looked at, so no onset is given. A clear window, in which it stays under 1 just above the plasmon, is looked for only where the plasmon lies under 5 eV.", "At 633 nm, by axis, ε is 0.52 + 18i across c and −1.8 + 8.1i along c. Depending on the polarisation, it reflects 52% across c and 44% along c, a contrast of 8 points.", "The absorption of a small sphere of it in water has no strong, clear peak between 0.5 and 5 eV, but rises to 74 μm² per μm³ by 5 eV. The sphere's plasmon needs ε₁ near −3.5 and a small ε₂.", "From 1.43 eV to 2.05 eV, ε₁ is negative for one polarisation and positive for another, and that is the widest of several such stretches. But to count as hyperbolic it has to be larger in size than ε₂ in both, and no such range is 0.05 eV wide. Within that stretch it comes nearest at 1.60 eV, where ε is 2.4 + 18i across c and −9.5 + 8.5i along c."]}, "run_times": {"this_property": ["r²SCAN single point with independent-particle optics (8 atoms, 864 k-points, 143 bands, k·p interpolation between the k-points, spin-polarised): 4.0 min on 4 vCPUs (AMD EPYC)."]}}